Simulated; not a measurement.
{"formula": "Ba3AcS4", "space_group": "Cmmm", "property": "relaxed structure and formation energy", "method": {"name": "r²SCAN+rVV10", "program": "dft", "known_error": "On compounds with a large volume per atom in our tests, it missed measured formation enthalpies by 0.06 eV per atom and volumes by 1.7% on average."}, "notes": ["A learned potential took the relaxation's first steps, and DFT finished it. No distortion of lower symmetry was looked for, except any that an order of spins or orbitals brings, so the crystal may be unstable against one.", "The values with spin–orbit coupling rest on a further run, with no atom moved. All the others leave it out.", "The hull is built from a list of measured and predicted phases of these elements, in the same method. Most of those were relaxed by a learned potential and then loosely by DFT, which in a few left the potential's cell as it was.", "The states at the Fermi level are averaged over about 0.1 eV.", "A label such as Ba1 counts that element's sites, in the structure's order.", "The formation energy is relative to bcc Ba, fcc Ac and orthorhombic S₈.", "Our list of phases has no other structure of this formula, so none was compared.", "Actinium has no stable isotope, so this crystal is radioactive."], "values": {"formation_energy_eV_per_atom": -2.424, "energy_above_hull_meV_per_atom": 4, "cohesive_energy_eV_per_atom": 5.28, "band_gap_eV": 0.0, "states_at_fermi_level_per_eV_per_atom": 0.25, "unenhanced_sommerfeld_coefficient_mJ_per_K2_per_mol_of_atoms": 0.59, "density_g_per_cm3": 5.11, "volume_Å3_per_atom": 31.14, "magnetic_order": "none", "formation_energy_with_spin_orbit_eV_per_atom": -2.422, "band_gap_with_spin_orbit_eV": 0.0, "states_at_fermi_level_with_spin_orbit_per_eV_per_atom": 0.25, "dimensions_of_bonding": 3, "is_polar": false, "nearest_neighbours_Å": {"Ac–S": 3.04, "Ba–S": 3.15}, "neighbours": {"Ba1": "6 S (4 at 3.23 and 2 at 3.25 Å) [BaS₆ octahedron, angles 87 to 93°]", "Ba2": "6 S at 3.15 Å [BaS₆ octahedron, angles 87 to 93°]", "Ac": "6 S (2 at 3.04 and 4 at 3.07 Å) [AcS₆ octahedron]", "S1": "2 Ac at 3.07 Å and 4 Ba (2 at 3.15 and 2 at 3.23 Å)", "S2": "1 Ac at 3.04 Å and 5 Ba (4 at 3.15 and 1 at 3.25 Å)"}, "lowest_mixture_of_other_formulas": [{"formula": "Ba5AcS6", "space_group": "C2/m", "share_of_atoms": 0.75, "formation_energy_eV_per_atom": -2.437, "structure_is_from": "Alexandria"}, {"formula": "BaAcS2", "space_group": "R-3m", "share_of_atoms": 0.25, "formation_energy_eV_per_atom": -2.397, "structure_is_from": "Alexandria"}], "energy_above_that_mixture_meV_per_atom": 4}, "structure": {"cell": {"a": 8.919, "b": 12.582, "c": 4.44}, "sites": [["Ba", "2a", 0, 0, 0], ["Ba", "4f", 0.25, 0.25, 0.5], ["Ac", "2b", 0.5, 0, 0], ["S", "4h", 0.2627, 0, 0.5], ["S", "4i", 0, 0.258, 0]], "relaxed_in": "r²SCAN+rVV10", "before_relaxation": {"source": "a calculated one from the Alexandria database", "space_group": "Cmmm", "cell": {"a": 8.989, "b": 12.681, "c": 4.478}, "sites": [["Ba", "2a", 0, 0, 0], ["Ba", "4f", 0.25, 0.25, 0.5], ["Ac", "2b", 0.5, 0, 0], ["S", "4h", 0.2648, 0, 0.5], ["S", "4i", 0, 0.259, 0]]}}, "notes_on_the_results": {"notes": ["Through its 6 S, Ba1 shares edges with 10 Ba and 2 Ac, and corners with 6 Ac. Through its 6 S, Ba2 shares edges with 8 Ba and 4 Ac, and corners with 6 Ba (Ba–S–Ba 176°). Through its 6 S, Ac shares edges with 10 Ba and 2 Ac, and corners with 6 Ba.", "No moments survive from a start with parallel spins."]}, "run_times": {"relaxation_and_ground_state": ["The learned potential PET-MAD, first guess at the structure, which DFT may not use (8 atoms): 9 s on 4 vCPUs (Intel Xeon).", "r²SCAN+rVV10 single point, 4 runs (8 atoms): from 15 s (120 k-points, light settings) to 55 s (45 k-points, spin-polarised) on 4 vCPUs (Intel Xeon), summing to 2.2 min.", "r²SCAN+rVV10 relaxation (8 atoms, 144 k-points, 5 steps): 28 s on 16 vCPUs (Intel Xeon).", "r²SCAN+rVV10 single point with band energies (8 atoms, 225 k-points, bands at 166 k-points): 18 s on 16 vCPUs (Intel Xeon).", "r²SCAN+rVV10 single point with density of states (8 atoms, 105 k-points, 840-point k-mesh for the density of states): 26 s on 16 vCPUs (Intel Xeon).", "r²SCAN+rVV10+SOC single point with density of states (8 atoms, 105 k-points, 840-point k-mesh for the density of states): 1.9 min on 16 vCPUs (Intel Xeon).", "Together these used 59 vCPU-minutes."]}}